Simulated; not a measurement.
{"formula": "Sc2Ru12Si7", "space_group": "P-6", "property": "plasma frequency and Fermi velocity", "method": {"name": "r²SCAN", "program": "The DFT code and BoltzTraP2 26.3.1", "known_error": "In our tests on 28 metals, its plasma frequencies missed the measured ones by 13% in the median and were mostly too high, most of all in the magnets Fe and FeSn, at 1.7 and 2.6 times the measured."}, "notes": ["BoltzTraP2 interpolated the bands from 578 irreducible k-points. The sums over the Fermi surface are at 300 K, without spin–orbit coupling. The plasma frequency is Drude's, unscreened. All electrons are taken to have one mean free path λ, which isn't calculated. Correlations that make electrons heavier are left out."], "structure": {"cell": {"a": 9.46, "c": 3.891}, "sites": [["Sc", "1a", 0, 0, 0], ["Sc", "1d", "1/3", "2/3", 0.5], ["Ru", "3j", 0.0965, 0.39, 0], ["Ru", "3j", 0.3879, 0.2107, 0], ["Ru", "3k", 0.0512, 0.7654, 0.5], ["Ru", "3k", 0.5543, 0.1248, 0.5], ["Si", "1e", "2/3", "1/3", 0], ["Si", "3j", 0.0789, 0.6251, 0], ["Si", "3k", 0.2644, 0.0429, 0.5]], "relaxed_in": "r²SCAN", "starting_structure": "a calculated one from the Alexandria database"}, "values": {"plasma_frequency_eV": 1.99, "rms_fermi_velocity_1e5_m_per_s": 1.51, "resistivity_times_mean_free_path_1e-16_ohm_m2": 20.6, "lowest_plasma_frequency_eV": 1.22, "highest_plasma_frequency_eV": 2.99, "resistivity_times_mean_free_path_along_best_axis_1e-16_ohm_m2": 9.89, "resistivity_times_mean_free_path_along_worst_axis_1e-16_ohm_m2": 45.2}, "ground_state": {"method": "r²SCAN", "program": "dft", "energy_above_hull_meV_per_atom": 93, "magnetic_order": "none"}, "notes_on_the_results": {"notes": ["The plasma frequency is 1.22 eV in the ab plane and 2.99 along c, with a root mean square of 1.99. On their own k-mesh, these sums have 0.96 states per eV and atom at the Fermi level.", "The resistivity times λ is 45.2 × 10⁻¹⁶ Ω m² in the ab plane and 9.89 along c, with a harmonic mean of 20.6."]}, "run_times": {"this_property": ["r²SCAN single point with band energies, 7 runs (21 atoms, 250 k-points): from 19 s (bands at 35 k-points) to 96 s (bands at 320 k-points) on 16 vCPUs (AMD EPYC), summing to 6.4 min.", "BoltzTraP2, band interpolation and Boltzmann transport, 4 runs (21 atoms): from 4 s (12 bands, 35 irreducible k-points) to 6 s (13 bands, 578 irreducible k-points) on 4 vCPUs (Intel Xeon), summing to 20 s.", "Together these used 1.7 vCPU-hours."]}}